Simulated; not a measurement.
{"formula": "Zr2CoIrAs2", "space_group": "Pm", "property": "band gap", "method": {"name": "HSE06, without phonons or spin–orbit coupling, but for the values that name the coupling", "program": "dft", "known_error": "In our tests on eight compounds of Cr, Fe, Co or Ni without moments, HSE06's gap was always wider than the measured one, by 0.5 to 2.3 eV, about as much as it lay above plain r²SCAN's."}, "notes": ["In our tests on eight semiconductors of Ru or Ir, HSE06's gaps were 0.3 eV wider than measured on average, and r²SCAN's were the nearer in six.", "The change that spin–orbit coupling makes to the gap is from HSE06 made self-consistent with it.", "Coordinates of k are in the reciprocal axes of the conventional cell.", "The remaining notes are on the crystal's structure and ground state.", "r²SCAN puts the magnetic metals Cr, Fe and Co too low in energy beside many of their compounds, so one that has been made can seem unstable, most of all where that element is among its competing phases."], "structure": {"cell": {"a": 7.327, "b": 4.216, "c": 13.997, "beta": 99.78}, "sites": [["Zr", "1a", 0, 0, 0], ["Zr", "1a", 0.2387, 0, 0.7501], ["Zr", "1a", 0.488, 0, 0.5035], ["Zr", "1a", 0.7461, 0, 0.2418], ["Zr", "1b", 0.0097, 0.5, 0.5059], ["Zr", "1b", 0.2449, 0.5, 0.2415], ["Zr", "1b", 0.5029, 0.5, 0.0057], ["Zr", "1b", 0.7641, 0.5, 0.7584], ["Co", "1a", 0.1851, 0, 0.5663], ["Co", "1a", 0.6884, 0, 0.0604], ["Co", "1a", 0.9402, 0, 0.8173], ["Co", "1b", 0.1855, 0.5, 0.0595], ["Ir", "1a", 0.4343, 0, 0.3108], ["Ir", "1b", 0.4382, 0.5, 0.8157], ["Ir", "1b", 0.6881, 0.5, 0.5671], ["Ir", "1b", 0.9361, 0.5, 0.3122], ["As", "1a", 0.1237, 0, 0.3805], ["As", "1a", 0.3707, 0, 0.1182], ["As", "1a", 0.6345, 0, 0.8802], ["As", "1a", 0.882, 0, 0.631], ["As", "1b", 0.1217, 0.5, 0.8798], ["As", "1b", 0.3674, 0.5, 0.6269], ["As", "1b", 0.6239, 0.5, 0.3766], ["As", "1b", 0.8737, 0.5, 0.1184]], "relaxed_in": "r²SCAN", "starting_structure": "a calculated one from the Open Quantum Materials Database"}, "values": {"band_gap_eV": 1.54, "gap_type": "indirect", "valence_top_at": "Γ", "conduction_bottom_at": "zone-boundary point k = (0.5, 0.5, 0)", "least_direct_gap_eV": 1.73, "least_direct_gap_at": "Γ", "band_gap_with_spin_orbit_eV": 1.43, "least_direct_gap_with_spin_orbit_eV": 1.63}, "ground_state": {"method": "r²SCAN", "program": "dft", "energy_above_hull_meV_per_atom": 25, "band_gap_eV": 1.2, "band_gap_with_spin_orbit_eV": 1.11, "magnetic_order": "none"}, "run_times": {"this_property": ["HSE06 single point with band energies (24 atoms, 40 k-points, bands at 6 k-points): 1.7 min on 32 vCPUs (AMD EPYC).", "HSE06 single point (24 atoms, 8 k-points): 26 s on 16 vCPUs (AMD EPYC).", "HSE06+SOC single point (24 atoms, 8 k-points): 2.2 min on 32 vCPUs (AMD EPYC).", "Together these used 2.2 vCPU-hours."]}}